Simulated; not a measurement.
{"formula": "TlBeBr3", "space_group": "C2/m", "property": "band gap", "method": {"name": "HSE06, without phonons or spin–orbit coupling, but for the values that name the coupling", "program": "dft", "known_error": "In our tests on ten halides of Tl or Pb, HSE06 without spin–orbit coupling missed the measured gap by 0.3 eV on average, either way."}, "notes": ["HSE06's band edges were sought on its k-mesh, at points where the ground state's bands lie at or near their edges, and where its own levels pointed to a narrower gap. So a place that symmetry doesn't fix is usually taken from those bands, and is only rough.", "The change that spin–orbit coupling makes to the gap is from HSE06 made self-consistent with it.", "In our tests on five halides of Tl or Pb, HSE06's gap with the coupling was 0.4 to 1.0 eV narrower than the measured one.", "Coordinates of k are in the reciprocal axes of the conventional cell."], "caution": "The crystal's structure or ground state is in some doubt; see the notes after the results.", "values": {"band_gap_eV": 4.42, "gap_type": "indirect", "valence_top_at": "near k = (0, 0.5, 0.5)", "conduction_bottom_at": "zone-boundary point k = (1, 0, 0)", "least_direct_gap_eV": 4.46, "least_direct_gap_at": "zone-boundary point k = (1, 0, 0)", "band_gap_with_spin_orbit_eV": 4.06, "least_direct_gap_with_spin_orbit_eV": 4.11}, "structure": {"cell": {"a": 11.22, "b": 9.232, "c": 5.424, "beta": 92.95}, "sites": [["Tl", "4i", 0.1716, 0, 0.7722], ["Be", "4g", 0, 0.3436, 0], ["Br", "4i", 0.3958, 0, 0.2165], ["Br", "8j", 0.1167, 0.2158, 0.2371]], "relaxed_in": "r²SCAN+rVV10", "starting_structure": "a calculated one from the Alexandria database"}, "ground_state": {"method": "r²SCAN+rVV10", "program": "dft", "energy_above_hull_meV_per_atom": 0, "band_gap_eV": 3.85, "band_gap_with_spin_orbit_eV": 3.48, "magnetic_order": "none"}, "notes_on_the_results": {"notes": ["The remaining notes are on the crystal's structure and ground state.", "The crystal's strongest bonds, judged by their lengths, formed layers before its relaxation, and now form a three-dimensional network."]}, "run_times": {"this_property": ["HSE06 single point with band energies, 2 runs (10 atoms): 5 s (18 k-points, bands at 3 k-points) and 13 s (24 k-points, bands at 5 k-points) on 16 vCPUs.", "HSE06+SOC single point with band energies (10 atoms, 18 k-points, bands at 3 k-points): 42 s on 16 vCPUs (AMD EPYC).", "Together these used 16 vCPU-minutes."]}}